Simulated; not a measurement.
{"material": "amorphous SiO₂/largely crystalline HfO₂ with an oxide layer of C, at 10.9×10¹⁴ cations/cm²", "family": "thinner and thicker dipole layers between amorphous silica and largely crystalline hafnia", "design": {"dopant": "C", "codopant": null, "share": 50, "cations": 12}, "added_cations_1e14_per_cm2": {"C": 10.88}, "method": "Learned potentials made this structure. NEP89 quenched the two films, and PET-MAD relaxed them, and then, with every mass set to 25 u, melted the middle of the stack at 5000 K, held it at 3200 K for 4.5 ps, cooled it to 1400 K in 9 ps and then to 100 K, and relaxed it. r²SCAN at 500 eV (PAW, Γ point, dipole correction) then relaxed it for up to 12 steps, towards 0.12 eV/Å. Atoms tagged 0 stayed where the potentials put them, and those tagged 2 moved as one body. The undoped stacks' and crystalline oxides' values were calculated beforehand in the DFT code, with the same PAW files. A threshold shift is the vacuum step of a blank, which is the same stack with a layer of HfO₂, less this stack's. In trials with C alone, at eight cations a cell, no chain of bonds joined the silica to the hafnia in 12 of 16 cells. The shift of such a cell is that of two separate faces with the oxide between them, and not of a bonded gate stack. About half of the carbon was free CO₂. The blank's layer has as many cations as this one. What HSE06 adds to the blank is taken from a blank with eight. No cell was tested for whether bonds still join the silica to the hafnia.", "check_against_measurements": "At this dose the method failed its check. With La, Al and Y, mean shifts from the blank were 0.37 V off, where predicting no shift gives 0.29, though the three came out in the measured order. From the stack with no layer, which wasn't the check's zero, they were 0.20 V off. The measured values were interpolated or scaled from other doses, and the other elements and quantities are unchecked at this one. No measured shift was compared for C.", "limits": "There is no silicon channel, gate metal or fixed charge, and the layer was put at the interface by hand. The potentials have no explicit long-range electrostatics. PET-MAD's energies favour large dipoles more than r²SCAN's do, so it probably exaggerates differences between layers. The slab's free faces can set its gap. The melt's height is fixed by an assumed volume for each oxide, which the added thickness mostly repeats.", "note": "This is one small glass. Its step scatters from glass to glass by 0.6 to 1.2 V, depending on the layer, so only the mean of many is a prediction. A state's shares are as the DFT code divides it among the atoms, and another division would give other shares.", "zero_of_the_shifts": "The blank only adds HfO₂ to HfO₂, which should shift nothing, yet its vacuum step lies 0.41 ± 0.05 V from that of the stack with no layer, for an unknown cause. So the zero of these shifts is unsure by about that much, and those from the blank were mostly more negative than the measured ones.", "r2SCAN": {"vacuum_step_hafnia_less_silica_eV": -0.849, "slab_gap_eV": 4.536, "highest_filled_state_shares": {"O": 0.96, "Si": 0.0, "Hf": 0.04, "C": 0.0}, "lowest_empty_state_shares": {"O": 0.4, "Si": 0.0, "Hf": 0.6, "C": 0.0}, "threshold_shift_V": -1.127, "largest_force_left_eV_per_angstrom": 1.951, "dopants": {"C": {"effective_coordination_number": 2.15, "oxygen_bond_angstrom": 1.182, "share_of_its_oxygens_on_Si": 0.0, "share_of_its_oxygens_on_Hf": 0.31}}, "Si_O_Si_bridges": 48, "oxygens_on_one_Si": 0, "O_O_bonds": 0}, "structure_from_the_learned_potentials": {"cell_angstrom": [10.5, 10.5, 32.0], "elements": "O O Si O Si O O O O O Si Si O O O O O O O Si O O Si O O O O O Si O O O O Si O Si O Si O O Si O O O Si O O O Si O Si Si Si Si Si O O O O O O O O O Si Si Si Si O Si O Si Hf O O O Hf Hf O O O O O O Hf Hf O O O O O O O O O O O O O O O Hf Hf O O Hf Hf O O Hf Hf O O O Hf O O Hf Hf Hf O Hf O O O O O Hf O O Hf Hf O Hf O O O O Hf Hf O O Hf Hf O O O C O O C O O C O O C O O O O O O C O C C O O O O C O C C O O C C O", "tags": "000100110111100000111011001101010000010101100100101111111100111110000000112212212121222121111221222222112111122221221122112121122211211112121112111111111111111111111111111111111111", "positions_angstrom": [[3.497, 2.172, 6.142], [4.709, 10.22, 8.469], [0.591, 2.062, 8.504], [7.414, 2.557, 9.273], [2.102, 1.363, 6.152], [1.678, 7.81, 5.044], [0.653, 2.05, 10.112], [3.716, 3.74, 12.025], [9.574, 1.588, 8.16], [8.583, 0.417, 10.341], [7.027, 4.086, 9.634], [9.664, 5.149, 11.167], [5.853, 4.256, 10.733], [1.025, 2.388, 5.486], [9.637, 4.157, 6.235], [4.038, 8.484, 5.696], [7.383, 0.137, 8.111], [5.687, 0.768, 6.302], [5.004, 7.883, 10.43], [4.532, 4.964, 11.353], [10.458, 5.931, 9.974], [10.448, 8.305, 8.777], [4.64, 1.021, 9.467], [8.32, 4.662, 10.404], [1.365, 6.654, 7.425], [8.922, 6.267, 7.855], [8.39, 7.587, 10.121], [2.364, 7.852, 9.692], [2.509, 8.99, 5.802], [9.101, 9.134, 12.188], [2.26, 10.498, 5.277], [3.397, 1.544, 10.376], [4.19, 7.248, 8.073], [8.236, 1.189, 8.979], [9.948, 6.637, 5.509], [6.011, 10.142, 7.443], [7.526, 5.428, 5.815], [3.824, 7.142, 9.611], [5.747, 3.474, 6.217], [5.096, 9.214, 12.574], [4.978, 2.168, 6.756], [9.318, 6.353, 12.245], [10.399, 3.869, 11.842], [4.911, 2.234, 8.399], [9.001, 5.64, 6.364], [7.004, 7.544, 12.313], [5.216, 6.1, 6.177], [1.629, 1.094, 7.7], [0.396, 2.314, 11.692], [0.963, 3.523, 7.864], [5.448, 7.716, 11.984], [9.54, 7.007, 9.139], [5.626, 0.228, 12.188], [3.378, 2.149, 11.911], [8.493, 7.684, 11.745], [3.709, 5.609, 10.109], [4.792, 6.246, 12.385], [1.832, 2.04, 12.418], [6.573, 4.87, 8.27], [2.074, 9.091, 7.355], [7.194, 0.422, 12.655], [5.729, 0.581, 10.596], [9.804, 1.292, 12.378], [4.485, 1.269, 12.753], [8.661, 0.196, 11.93], [6.244, 4.941, 6.663], [4.938, 7.596, 6.705], [1.471, 7.997, 8.35], [6.199, 8.6, 6.977], [1.042, 6.544, 5.826], [1.518, 5.007, 5.542], [0.704, 3.779, 6.261], [9.843, 7.076, 22.874], [4.519, 0.44, 23.309], [6.349, 6.506, 25.141], [9.849, 3.983, 24.951], [6.333, 1.816, 22.855], [8.098, 5.39, 25.433], [8.094, 9.27, 26.887], [8.048, 8.164, 22.974], [6.349, 3.981, 24.949], [8.098, 2.876, 23.127], [2.848, 6.505, 25.142], [9.891, 8.462, 21.322], [4.598, 5.391, 25.433], [1.097, 0.143, 25.419], [8.102, 6.831, 26.953], [8.158, 0.412, 23.292], [9.848, 1.262, 25.133], [5.809, 6.768, 15.675], [6.39, 5.737, 21.378], [7.221, 4.468, 13.698], [6.444, 3.218, 21.298], [4.596, 9.271, 26.891], [4.598, 6.83, 26.956], [1.039, 5.665, 23.311], [6.345, 9.234, 24.937], [4.596, 4.017, 26.902], [9.848, 6.508, 25.131], [4.596, 1.575, 26.947], [9.848, 9.237, 24.935], [6.349, 7.98, 26.523], [4.782, 4.482, 21.567], [4.65, 8.149, 22.997], [2.848, 9.231, 24.937], [8.121, 4.36, 21.705], [9.848, 1.81, 22.861], [9.875, 0.45, 21.361], [8.873, 6.818, 18.456], [1.097, 5.391, 25.432], [9.848, 7.978, 26.518], [1.099, 4.017, 26.904], [1.098, 1.574, 26.95], [4.497, 2.91, 22.824], [2.848, 7.98, 26.524], [2.847, 1.258, 25.131], [8.089, 5.656, 23.318], [4.487, 9.667, 21.635], [9.848, 2.724, 26.531], [6.348, 2.724, 26.529], [1.107, 0.383, 23.288], [1.098, 9.576, 21.687], [8.097, 4.017, 26.905], [1.126, 2.898, 23.047], [2.846, 3.981, 24.948], [4.692, 5.667, 23.324], [1.735, 4.38, 19.491], [4.596, 0.142, 25.417], [1.093, 6.83, 26.953], [6.348, 1.258, 25.135], [8.226, 9.705, 21.608], [2.815, 1.75, 22.847], [8.098, 1.575, 26.951], [2.862, 7.02, 22.879], [1.108, 8.118, 23.116], [9.049, 1.824, 16.763], [9.826, 5.72, 21.384], [1.096, 9.27, 26.889], [0.965, 4.432, 21.652], [8.098, 0.144, 25.418], [5.649, 9.903, 15.981], [9.8, 3.217, 21.323], [6.356, 7.026, 22.925], [2.848, 2.724, 26.527], [6.329, 8.387, 21.062], [1.093, 9.659, 19.31], [0.991, 7.016, 17.312], [2.74, 3.768, 19.926], [1.732, 7.784, 14.163], [1.218, 1.267, 15.296], [7.832, 4.705, 14.651], [2.888, 5.515, 21.572], [10.25, 10.027, 14.863], [6.326, 9.09, 19.897], [6.334, 0.36, 21.529], [3.104, 6.106, 17.036], [9.792, 2.645, 17.11], [0.039, 3.452, 17.47], [6.076, 1.678, 15.85], [1.658, 4.59, 14.881], [2.812, 8.404, 21.317], [5.182, 9.453, 19.518], [2.836, 0.403, 21.348], [2.672, 4.043, 15.026], [1.767, 6.31, 12.374], [1.741, 7.042, 13.272], [5.862, 6.756, 16.831], [8.45, 4.936, 15.609], [2.468, 2.971, 20.967], [8.178, 4.788, 19.331], [3.966, 3.96, 19.647], [8.532, 5.814, 18.885], [5.938, 6.725, 17.99], [1.844, 9.868, 18.441], [2.04, 6.545, 17.17], [7.464, 9.452, 19.508], [2.573, 10.075, 17.581], [5.865, 0.542, 15.919], [0.486, 0.396, 15.067], [3.684, 3.501, 15.173]]}, "structure_after_r2SCAN": {"cell_angstrom": [10.5, 10.5, 32.0], "elements": "O O Si O Si O O O O O Si Si O O O O O O O Si O O Si O O O O O Si O O O O Si O Si O Si O O Si O O O Si O O O Si O Si Si Si Si Si O O O O O O O O O Si Si Si Si O Si O Si Hf O O O Hf Hf O O O O O O Hf Hf O O O O O O O O O O O O O O O Hf Hf O O Hf Hf O O Hf Hf O O O Hf O O Hf Hf Hf O Hf O O O O O Hf O O Hf Hf O Hf O O O O Hf Hf O O Hf Hf O O O C O O C O O C O O C O O O O O O C O C C O O O O C O C C O O C C O", "tags": "000100110111100000111011001101010000010101100100101111111100111110000000112212212121222121111221222222112111122221221122112121122211211112121112111111111111111111111111111111111111", "positions_angstrom": [[3.497, 2.172, 6.142], [4.709, 10.22, 8.469], [0.591, 2.062, 8.504], [7.411, 2.552, 9.281], [2.102, 1.363, 6.152], [1.678, 7.81, 5.044], [0.666, 2.049, 10.113], [3.734, 3.756, 12.046], [9.574, 1.588, 8.16], [8.594, 0.42, 10.34], [7.03, 4.086, 9.632], [9.668, 5.146, 11.164], [5.851, 4.255, 10.723], [1.025, 2.388, 5.486], [9.637, 4.157, 6.235], [4.038, 8.484, 5.696], [7.383, 0.137, 8.111], [5.687, 0.768, 6.302], [5.002, 7.885, 10.437], [4.546, 4.976, 11.36], [10.464, 5.929, 9.974], [10.448, 8.305, 8.777], [4.65, 1.022, 9.47], [8.325, 4.655, 10.405], [1.365, 6.654, 7.425], [8.922, 6.267, 7.855], [8.396, 7.582, 10.119], [2.365, 7.858, 9.69], [2.509, 8.99, 5.802], [9.137, 9.137, 12.176], [2.26, 10.498, 5.277], [3.422, 1.562, 10.392], [4.19, 7.248, 8.073], [8.236, 1.189, 8.979], [9.948, 6.637, 5.509], [6.011, 10.142, 7.443], [7.526, 5.428, 5.815], [3.822, 7.15, 9.613], [5.747, 3.474, 6.217], [5.099, 9.227, 12.573], [4.978, 2.168, 6.756], [9.322, 6.35, 12.24], [10.42, 3.873, 11.838], [4.911, 2.234, 8.399], [9.001, 5.64, 6.364], [7.021, 7.58, 12.3], [5.216, 6.1, 6.177], [1.629, 1.094, 7.7], [0.418, 2.315, 11.691], [0.963, 3.523, 7.864], [5.459, 7.728, 11.988], [9.545, 7.005, 9.134], [5.646, 0.233, 12.194], [3.403, 2.164, 11.926], [8.512, 7.69, 11.739], [3.7, 5.623, 10.134], [4.835, 6.246, 12.389], [1.852, 2.052, 12.424], [6.573, 4.87, 8.27], [2.074, 9.091, 7.355], [7.217, 0.428, 12.648], [5.735, 0.57, 10.598], [9.828, 1.29, 12.379], [4.524, 1.296, 12.762], [8.683, 0.197, 11.925], [6.244, 4.941, 6.663], [4.938, 7.596, 6.705], [1.471, 7.997, 8.35], [6.199, 8.6, 6.977], [1.042, 6.544, 5.826], [1.518, 5.007, 5.542], [0.704, 3.779, 6.261], [10.012, 8.107, 22.495], [4.706, 1.461, 22.947], [6.518, 7.545, 24.783], [10.018, 5.022, 24.593], [6.513, 2.827, 22.506], [8.268, 6.43, 25.075], [8.264, 10.309, 26.528], [8.21, 9.198, 22.596], [6.518, 5.021, 24.591], [8.271, 3.916, 22.778], [3.018, 7.544, 24.784], [10.072, 9.499, 20.956], [4.767, 6.431, 25.075], [1.266, 1.182, 25.06], [8.271, 7.87, 26.595], [8.328, 1.449, 22.927], [10.017, 2.302, 24.775], [5.784, 7.477, 15.153], [6.532, 6.739, 21.042], [7.067, 4.387, 13.651], [6.59, 4.231, 20.971], [4.765, 10.31, 26.532], [4.768, 7.869, 26.598], [1.204, 6.702, 22.934], [6.515, 10.273, 24.579], [4.766, 5.056, 26.544], [10.018, 7.547, 24.773], [4.765, 2.614, 26.589], [10.018, 10.276, 24.577], [6.518, 9.02, 26.165], [4.918, 5.476, 21.251], [4.821, 9.19, 22.637], [3.018, 10.271, 24.578], [8.272, 5.384, 21.364], [10.023, 2.846, 22.502], [10.041, 1.489, 20.997], [9.264, 7.295, 17.643], [1.266, 6.43, 25.074], [10.018, 9.018, 26.16], [1.268, 5.056, 26.546], [1.267, 2.614, 26.591], [4.688, 3.938, 22.555], [3.018, 9.019, 26.166], [3.016, 2.297, 24.773], [8.266, 6.696, 22.957], [4.659, 10.698, 21.272], [10.017, 3.763, 26.173], [6.517, 3.763, 26.171], [1.274, 1.43, 22.932], [1.27, 10.624, 21.332], [8.266, 5.056, 26.547], [1.31, 3.943, 22.656], [3.016, 5.02, 24.59], [4.834, 6.704, 22.965], [1.908, 5.284, 19.096], [4.766, 1.181, 25.059], [1.262, 7.869, 26.595], [6.517, 2.297, 24.777], [8.398, 10.729, 21.243], [3.003, 2.787, 22.526], [8.267, 2.614, 26.593], [3.028, 8.068, 22.515], [1.274, 9.165, 22.754], [8.863, 2.07, 17.354], [9.986, 6.746, 21.002], [1.266, 10.309, 26.531], [1.14, 5.469, 21.277], [8.267, 1.184, 25.06], [5.889, 10.574, 15.63], [9.969, 4.25, 20.971], [6.517, 8.048, 22.566], [3.017, 3.763, 26.169], [6.472, 9.391, 20.709], [1.34, 10.772, 18.921], [1.653, 7.978, 17.727], [2.981, 4.809, 19.553], [1.591, 8.1, 14.556], [0.575, 1.25, 15.545], [7.434, 4.757, 14.677], [3.045, 6.604, 21.178], [9.398, 10.23, 15.032], [6.497, 10.066, 19.535], [6.514, 1.384, 21.16], [3.291, 6.668, 16.747], [9.561, 2.99, 17.468], [-0.238, 3.909, 17.57], [6.136, 2.373, 16.1], [1.453, 4.696, 14.833], [2.981, 9.459, 20.957], [5.361, 10.444, 19.138], [3.014, 1.463, 21.007], [2.324, 3.949, 15.004], [1.86, 6.875, 12.602], [1.722, 7.482, 13.581], [5.975, 7.59, 16.291], [7.808, 5.131, 15.704], [2.825, 4.091, 20.677], [8.236, 5.672, 18.982], [4.177, 5.072, 19.233], [8.765, 6.494, 18.313], [6.177, 7.692, 17.428], [2.17, 10.7, 18.103], [2.464, 7.3, 17.241], [7.646, 10.395, 19.143], [2.965, 10.651, 17.28], [6.01, 1.223, 15.876], [-0.264, 0.489, 15.285], [3.191, 3.202, 15.174]]}, "run_times": ["melt and quench of 2 cells with the learned potential PET-MAD, 64 runs (180 atoms): 2,877 to 6,051 s each on 4 vCPUs (AMD EPYC, Intel Xeon).", "r²SCAN relaxation, 117 runs (180 atoms): 285 to 1,718 s each on 16 vCPUs (AMD EPYC, Intel Xeon).", "HSE06 single point, 3 runs (180 atoms): 545 to 676 s each on 16 vCPUs (AMD EPYC).", "r²SCAN relaxation, 4 runs (180 atoms): 902 to 1,943 s each on 16 vCPUs (AMD EPYC, Intel Xeon)."]}